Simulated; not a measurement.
{"formula": "Zn3Co2Fe12O24", "space_group": "Imm2", "property": "band gap", "method": {"name": "HSE06, without phonons or spin–orbit coupling", "program": "dft", "known_error": "In our tests on 44 magnetic insulators of 3d metals, HSE06 missed the measured gap, mostly an edge of absorption, by 0.7 eV on average, and was usually too wide."}, "notes": ["Whether the gap is direct is left open, since the calculated cell is nearly 3 copies of a smaller one, whose bands it folds together.", "The remaining notes are on the crystal's structure and ground state.", "r²SCAN+U can choose the wrong magnetic order, or give one to a crystal that really has none."], "structure": {"cell": {"a": 5.978, "b": 17.949, "c": 8.401}, "sites": [["Zn", "2a", 0, 0, 0], ["Zn", "4d", 0, 0.3357, 0.0058], ["Co", "4d", 0, 0.1671, 0.2538], ["Fe", "4c", 0.2529, 0, 0.3775], ["Fe", "4d", 0, 0.0801, 0.6301], ["Fe", "4d", 0, 0.2488, 0.6305], ["Fe", "4d", 0, 0.4177, 0.6239], ["Fe", "8e", 0.2503, 0.1662, 0.8772], ["O", "4c", 0.2161, 0, 0.6], ["O", "4c", 0.2711, 0, 0.134], ["O", "4d", 0, 0.0787, 0.3678], ["O", "4d", 0, 0.0908, 0.8684], ["O", "4d", 0, 0.2438, 0.8705], ["O", "4d", 0, 0.2527, 0.3839], ["O", "4d", 0, 0.4015, 0.397], ["O", "4d", 0, 0.4228, 0.8639], ["O", "8e", 0.2268, 0.1665, 0.6367], ["O", "8e", 0.2369, 0.3308, 0.6257]], "relaxed_in": "r²SCAN+U (U = 2.3 eV on Co and 2.5 eV on Fe)", "starting_structure": "a calculated one from the Materials Project"}, "values": {"band_gap_eV": 2.01, "gap_type": null, "least_direct_gap_eV": null, "sizes_of_the_largest_moments_within_atomic_spheres_μB": {"Fe": 4.02, "Co": 2.88, "O": 0.41}}, "ground_state": {"method": "r²SCAN+U", "program": "dft", "energy_above_hull_meV_per_atom": 80, "band_gap_eV": 0.63, "magnetic_order": "ferrimagnetic"}, "run_times": {"this_property": ["HSE06 single point with band energies (41 atoms, 16 k-points, bands at 7 k-points, spin-polarised): 3.8 min on 32 vCPUs (Intel Xeon)."]}}